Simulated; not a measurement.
{"material": "amorphous SiO₂/largely crystalline HfO₂ with an oxide layer of 75% Pa and 25% Ga", "family": "dipole layers between amorphous silica and largely crystalline hafnia", "design": {"dopant": "Pa", "codopant": "Ga", "share": 25}, "added_cations_1e14_per_cm2": {"Ga": 1.81, "Pa": 5.44}, "method": "Learned potentials made this structure. NEP89 quenched the two films, and PET-MAD relaxed them, and then, with every mass set to 25 u, melted the middle of the stack at 5000 K, held it at 3200 K for 4.5 ps, cooled it to 1400 K in 9 ps and then to 100 K, and relaxed it. r²SCAN at 500 eV (PAW, Γ point, dipole correction) then relaxed it for up to 12 steps, towards 0.12 eV/Å. Atoms tagged 0 stayed where the potentials put them, and those tagged 2 moved as one body. The undoped stacks' and crystalline oxides' values were calculated beforehand in the DFT code, with the same PAW files. A threshold shift is the vacuum step of a blank, which is the same stack with a layer of HfO₂, less this stack's.", "check_against_measurements": "This method missed its check: for six elements, differences between mean shifts were 0.32 V off, where 0.25 was allowed and predicting no change gives 0.44. That supports a large change's direction, and not its size. The other quantities are unchecked. No measured shift was compared for Ga. No measured shift was compared for Pa.", "limits": "There is no silicon channel, gate metal or fixed charge, and the layer was put at the interface by hand. The potentials have no explicit long-range electrostatics. PET-MAD's energies favour large dipoles more than r²SCAN's do, so it probably exaggerates differences between layers. The slab's free faces can set its gap. The melt's height is fixed by an assumed volume for each oxide, which the added thickness mostly repeats.", "note": "This is one small glass. Its step scatters from glass to glass by 0.6 to 1.2 V, depending on the layer, so only the mean of many is a prediction. A state's shares are as the DFT code divides it among the atoms, and another division would give other shares.", "zero_of_the_shifts": "The blank only adds HfO₂ to HfO₂, which should shift nothing, yet its vacuum step lies 0.26 ± 0.05 V from that of the stack with no layer, for an unknown cause. So the zero of these shifts is unsure by about that much, and those from the blank were mostly more negative than the measured ones. This layer's mean shift is negative from the blank and positive from the stack with no layer, so the calculation doesn't show which way it moves a threshold.", "threshold_shift_of_all_cells_V": {"mean": -0.136, "standard_error": 0.065, "cells": 128, "mean_from_the_stack_with_no_layer": 0.129}, "r2SCAN": {"vacuum_step_hafnia_less_silica_eV": -0.429, "slab_gap_eV": 2.606, "highest_filled_state_shares": {"O": 0.94, "Si": 0.0, "Hf": 0.05, "Ga": 0.0, "Pa": 0.01}, "lowest_empty_state_shares": {"O": 0.1, "Si": 0.0, "Hf": 0.0, "Ga": 0.0, "Pa": 0.89}, "threshold_shift_V": -0.338, "largest_force_left_eV_per_angstrom": 0.072, "dopants": {"Ga": {"effective_coordination_number": 3.98, "oxygen_bond_angstrom": 1.862, "share_of_its_oxygens_on_Si": 0.14, "share_of_its_oxygens_on_Hf": 0.71}, "Pa": {"effective_coordination_number": 5.27, "oxygen_bond_angstrom": 2.159, "share_of_its_oxygens_on_Si": 0.33, "share_of_its_oxygens_on_Hf": 0.56}}, "Si_O_Si_bridges": 41, "oxygens_on_one_Si": 14, "O_O_bonds": 0}, "structure_from_the_learned_potentials": {"cell_angstrom": [10.5, 10.5, 30.0], "elements": "O Si Si O O Si Si O O Si O O O O O O Si Si O O O O O Si O O O O O Si O O Si Si Si O O O O O Si O Si O O Si O Si O O O O O O Si Si Si O Si O Si O O O O O Si Si Si O O O O O Hf O O O O O Hf O Hf O Hf O O O O Hf O O O O O Hf O Hf Hf O Hf O O Hf Hf O O O O Hf O O Hf O O Hf Hf O Hf Hf O Hf Hf O O O Hf O O O O Hf O Hf O O Hf Hf O O O O O O O O O O O O O O O O O Ga Pa O Ga Pa O O O O O Pa O Pa Pa Pa", "tags": "10001001011011011111001100001111101001110010110010011001110010110010011122221221212122121122222112222121121211221221121211111121211221122211111111111111111111111111111111", "positions_angstrom": [[0.615, 3.565, 10.831], [0.858, 0.258, 6.757], [0.683, 7.931, 6.409], [0.767, 7.976, 8.039], [5.698, 4.128, 12.097], [5.648, 7.048, 6.664], [1.409, 3.101, 6.822], [5.308, 0.026, 11.806], [6.904, 7.275, 5.611], [0.754, 4.604, 12.083], [9.867, 3.679, 16.443], [8.52, 2.298, 8.284], [7.438, 2.405, 15.97], [3.746, 7.896, 11.997], [2.857, 6.079, 8.129], [0.0, 4.368, 13.51], [8.912, 6.31, 10.93], [7.304, 3.929, 12.172], [7.767, 5.518, 11.844], [1.853, 8.845, 10.365], [10.346, 3.455, 6.564], [1.143, 9.414, 5.875], [2.141, 2.876, 18.017], [2.222, 7.695, 11.485], [4.306, 6.373, 6.008], [8.108, 4.556, 7.063], [7.948, 8.412, 7.696], [8.141, 2.042, 5.811], [8.003, 10.332, 11.436], [7.594, 2.58, 9.633], [4.687, 5.992, 10.06], [8.848, 7.889, 11.331], [4.177, 0.367, 12.949], [8.178, 8.204, 6.075], [6.528, 0.038, 10.793], [1.36, 10.481, 8.28], [1.685, 6.778, 5.881], [1.878, 1.426, 10.678], [6.332, 9.302, 9.715], [1.222, 7.599, 12.729], [8.206, 0.493, 6.365], [6.148, 6.028, 7.812], [6.988, 3.725, 15.138], [6.993, 0.261, 7.46], [2.166, 6.338, 10.572], [1.356, 0.647, 12.052], [1.627, 2.932, 8.409], [8.802, 3.104, 6.888], [9.882, 9.51, 9.63], [5.395, 8.51, 7.393], [6.852, 3.969, 9.314], [8.136, 2.95, 11.146], [6.221, 7.999, 13.02], [9.749, 0.4, 6.879], [2.838, 5.842, 6.535], [1.832, 2.911, 10.001], [9.335, 9.454, 11.147], [2.678, 10.355, 12.529], [6.639, 9.308, 8.128], [1.596, 1.596, 6.189], [7.727, 6.822, 15.583], [2.412, 4.269, 6.249], [4.142, 1.956, 13.143], [6.561, 1.377, 9.887], [9.667, 7.594, 5.886], [8.064, 9.692, 5.37], [3.193, 5.531, 9.634], [0.899, 9.18, 9.13], [7.376, 5.182, 8.38], [8.394, 6.035, 9.388], [7.685, 3.485, 13.67], [3.12, 3.94, 10.001], [4.614, 6.562, 22.819], [4.284, 8.311, 24.63], [3.135, 10.062, 24.204], [7.092, 4.812, 24.583], [6.278, 7.536, 15.601], [9.537, 8.315, 24.627], [7.135, 10.065, 22.624], [3.154, 4.311, 20.251], [0.471, 1.312, 23.097], [2.653, 3.396, 15.081], [5.728, 4.811, 23.105], [1.374, 0.161, 18.682], [3.138, 3.061, 24.201], [1.84, 4.817, 24.58], [0.931, 1.692, 13.213], [7.141, 6.556, 22.622], [7.999, 1.617, 19.673], [6.156, 9.845, 20.312], [4.611, 3.062, 22.81], [4.61, 10.064, 22.819], [9.862, 6.565, 22.814], [1.839, 1.312, 24.57], [9.536, 4.817, 24.63], [0.378, 9.759, 17.231], [0.103, 1.204, 16.268], [8.391, 6.562, 24.207], [5.726, 1.314, 23.108], [9.534, 1.308, 24.625], [8.389, 3.063, 24.212], [3.995, 9.789, 19.693], [1.886, 3.066, 22.617], [1.526, 3.12, 19.992], [4.555, 5.59, 19.258], [7.141, 3.062, 22.625], [5.134, 3.39, 18.705], [9.862, 3.066, 22.821], [0.369, 1.588, 21.004], [8.951, 2.967, 20.82], [9.856, 10.062, 22.809], [7.095, 8.312, 24.575], [4.0, 3.912, 13.452], [1.886, 10.059, 22.616], [1.89, 6.561, 22.617], [4.646, 2.913, 20.577], [7.528, 6.67, 20.519], [4.28, 1.316, 24.629], [2.141, 10.28, 20.412], [3.138, 6.561, 24.205], [1.117, 5.375, 18.544], [2.205, 6.74, 17.233], [1.158, 6.628, 20.252], [2.53, 6.911, 15.128], [2.984, 1.698, 20.496], [3.022, 6.89, 19.382], [0.477, 4.816, 23.102], [0.564, 4.732, 21.025], [1.842, 8.314, 24.574], [7.929, 3.962, 18.046], [0.978, 8.502, 20.938], [8.389, 10.061, 24.206], [7.092, 1.316, 24.584], [0.388, 7.308, 14.552], [10.075, 3.14, 19.098], [4.282, 4.808, 24.624], [0.475, 8.316, 23.099], [5.724, 8.313, 23.105], [6.162, 9.688, 18.232], [5.696, 1.234, 21.018], [4.113, 0.955, 17.042], [6.359, 6.428, 18.98], [7.893, 8.702, 19.905], [3.657, 8.389, 16.881], [4.512, 9.963, 14.255], [0.93, 8.028, 18.124], [7.527, 5.188, 15.646], [5.357, 3.705, 15.112], [0.654, 8.99, 15.423], [8.244, 4.731, 20.676], [4.637, 5.933, 13.616], [2.324, 4.559, 12.544], [0.432, 6.124, 16.211], [5.541, 4.775, 20.997], [0.045, 10.15, 11.985], [7.783, 8.75, 18.066], [4.37, 7.889, 14.72], [9.531, 6.655, 19.643], [4.314, 9.818, 17.829], [8.636, 2.001, 17.681], [10.326, 5.788, 11.4], [5.777, 8.104, 21.076], [8.934, 10.109, 17.555], [3.766, 5.287, 17.349], [8.862, 7.179, 14.501], [0.508, 2.804, 14.942], [8.337, 7.282, 17.07], [9.537, 5.329, 17.94], [5.609, 6.732, 11.747], [3.857, 3.006, 16.946]]}, "structure_after_r2SCAN": {"cell_angstrom": [10.5, 10.5, 30.0], "elements": "O Si Si O O Si Si O O Si O O O O O O Si Si O O O O O Si O O O O O Si O O Si Si Si O O O O O Si O Si O O Si O Si O O O O O O Si Si Si O Si O Si O O O O O Si Si Si O O O O O Hf O O O O O Hf O Hf O Hf O O O O Hf O O O O O Hf O Hf Hf O Hf O O Hf Hf O O O O Hf O O Hf O O Hf Hf O Hf Hf O Hf Hf O O O Hf O O O O Hf O Hf O O Hf Hf O O O O O O O O O O O O O O O O O Ga Pa O Ga Pa O O O O O Pa O Pa Pa Pa", "tags": "10001001011011011111001100001111101001110010110010011001110010110010011122221221212122121122222112222121121211221221121211111121211221122211111111111111111111111111111111", "positions_angstrom": [[0.719, 3.677, 10.836], [0.858, 0.258, 6.757], [0.683, 7.931, 6.409], [0.767, 7.976, 8.039], [5.818, 4.225, 12.093], [5.648, 7.048, 6.664], [1.409, 3.101, 6.822], [5.315, 0.131, 11.766], [6.904, 7.275, 5.611], [0.868, 4.75, 12.054], [10.151, 3.927, 16.388], [8.52, 2.298, 8.284], [7.66, 2.678, 16.054], [3.856, 7.991, 11.922], [2.857, 6.079, 8.129], [0.094, 4.509, 13.473], [8.986, 6.379, 10.889], [7.422, 4.018, 12.158], [7.875, 5.599, 11.837], [1.885, 8.861, 10.342], [10.346, 3.455, 6.564], [1.143, 9.414, 5.875], [2.53, 3.188, 18.018], [2.327, 7.748, 11.458], [4.306, 6.373, 6.008], [8.108, 4.556, 7.063], [7.948, 8.412, 7.696], [8.141, 2.042, 5.811], [8.025, 10.374, 11.45], [7.626, 2.605, 9.641], [4.761, 6.046, 10.037], [8.872, 7.948, 11.308], [4.219, 0.505, 12.921], [8.178, 8.204, 6.075], [6.559, 0.072, 10.793], [1.36, 10.481, 8.28], [1.685, 6.778, 5.881], [1.887, 1.484, 10.68], [6.358, 9.324, 9.724], [1.347, 7.652, 12.714], [8.206, 0.493, 6.365], [6.148, 6.028, 7.812], [7.228, 3.937, 15.129], [6.993, 0.261, 7.46], [2.266, 6.357, 10.596], [1.383, 0.751, 12.082], [1.627, 2.932, 8.409], [8.802, 3.104, 6.888], [9.902, 9.553, 9.645], [5.395, 8.51, 7.393], [6.852, 3.969, 9.314], [8.211, 3.008, 11.129], [6.275, 8.159, 12.957], [9.749, 0.4, 6.879], [2.838, 5.842, 6.535], [1.884, 2.959, 9.992], [9.372, 9.517, 11.168], [2.722, 10.467, 12.536], [6.639, 9.308, 8.128], [1.596, 1.596, 6.189], [8.02, 7.041, 15.587], [2.412, 4.269, 6.249], [4.2, 2.098, 13.096], [6.6, 1.406, 9.889], [9.667, 7.594, 5.886], [8.064, 9.692, 5.37], [3.27, 5.557, 9.624], [0.899, 9.18, 9.13], [7.376, 5.182, 8.38], [8.398, 6.058, 9.372], [7.847, 3.611, 13.652], [3.196, 3.961, 9.964], [5.016, 6.859, 22.83], [4.686, 8.608, 24.641], [3.537, 10.359, 24.215], [7.494, 5.109, 24.595], [6.589, 7.787, 15.568], [9.939, 8.612, 24.638], [7.537, 10.362, 22.636], [3.504, 4.615, 20.281], [0.873, 1.609, 23.109], [2.957, 3.615, 15.139], [6.13, 5.108, 23.117], [1.755, 0.431, 18.67], [3.54, 3.358, 24.213], [2.242, 5.114, 24.591], [0.993, 1.827, 13.229], [7.543, 6.853, 22.634], [8.399, 1.98, 19.668], [6.518, 10.142, 20.32], [5.013, 3.359, 22.822], [5.012, 10.361, 22.831], [10.264, 6.862, 22.826], [2.241, 1.609, 24.581], [9.938, 5.114, 24.642], [0.725, 10.067, 17.206], [0.399, 1.516, 16.278], [8.793, 6.859, 24.218], [6.128, 1.611, 23.12], [9.936, 1.605, 24.637], [8.791, 3.36, 24.224], [4.37, 10.077, 19.699], [2.288, 3.363, 22.629], [1.906, 3.404, 19.983], [4.918, 5.882, 19.276], [7.543, 3.359, 22.637], [5.463, 3.714, 18.733], [10.264, 3.363, 22.833], [0.753, 1.902, 20.999], [9.361, 3.322, 20.838], [10.258, 10.359, 22.82], [7.497, 8.608, 24.587], [4.158, 4.057, 13.459], [2.288, 10.356, 22.628], [2.292, 6.858, 22.629], [5.002, 3.215, 20.625], [7.885, 6.99, 20.53], [4.682, 1.613, 24.641], [2.513, 10.57, 20.407], [3.54, 6.858, 24.216], [1.47, 5.68, 18.573], [2.546, 7.003, 17.271], [1.52, 6.905, 20.295], [2.803, 7.215, 15.142], [3.359, 1.988, 20.494], [3.367, 7.182, 19.375], [0.879, 5.113, 23.114], [0.887, 4.979, 21.031], [2.244, 8.611, 24.586], [8.31, 4.275, 18.028], [1.381, 8.791, 20.934], [8.791, 10.358, 24.217], [7.494, 1.613, 24.596], [0.673, 7.557, 14.602], [10.449, 3.459, 19.047], [4.684, 5.105, 24.636], [0.877, 8.612, 23.11], [6.126, 8.61, 23.117], [6.539, 9.967, 18.233], [6.081, 1.543, 21.012], [4.486, 1.233, 17.084], [6.706, 6.738, 18.997], [8.266, 8.998, 19.898], [4.06, 8.635, 16.867], [4.605, 10.137, 14.233], [1.275, 8.328, 18.047], [7.758, 5.417, 15.58], [5.593, 3.91, 15.075], [0.908, 9.284, 15.377], [8.611, 5.051, 20.618], [4.792, 6.109, 13.566], [2.429, 4.65, 12.584], [0.748, 6.337, 16.233], [5.906, 5.079, 21.009], [0.084, 10.233, 11.996], [8.147, 9.011, 18.06], [4.667, 8.083, 14.747], [9.92, 6.96, 19.64], [4.69, 10.081, 17.837], [9.014, 2.314, 17.69], [10.421, 5.893, 11.316], [6.167, 8.397, 21.085], [9.293, 10.377, 17.568], [4.129, 5.571, 17.358], [9.147, 7.416, 14.508], [0.824, 3.079, 14.926], [8.641, 7.488, 17.075], [9.91, 5.612, 17.969], [5.691, 6.832, 11.717], [4.252, 3.288, 16.986]]}, "run_times": ["melt and quench of 2 cells with the learned potential PET-MAD, 64 runs (170 atoms): 2,707 to 6,638 s each on 4 vCPUs (AMD EPYC, Intel Xeon).", "r²SCAN relaxation, 128 runs (170 atoms): 291 to 1,567 s each on 16 vCPUs (AMD EPYC, Intel Xeon).", "HSE06 single point, 4 runs (170 atoms): 476 to 1,054 s each on 16 vCPUs (AMD EPYC, Intel Xeon)."]}